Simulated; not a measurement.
{"formula": "Ba(BrO3)2", "space_group": "Fdd2", "property": "band gap", "method": {"name": "HSE06, without phonons or spin–orbit coupling, but for the values that name the coupling", "program": "dft"}, "notes": ["HSE06's band edges were sought on its k-mesh, at points where the ground state's bands lie at or near their edges, and where its own levels pointed to a narrower gap. So a place that symmetry doesn't fix is usually taken from those bands, and is only rough.", "Coordinates of k are in the reciprocal axes of the conventional cell.", "The remaining notes are on the crystal's structure and ground state.", "A real form can lie above another if it is made at high pressure or temperature. DFT can also misrank two forms, as r²SCAN puts rutile above anatase, and hcp Co above bcc."], "structure": {"cell": {"a": 12.192, "b": 13.639, "c": 7.847}, "sites": [["Ba", "8a", 0, 0, 0], ["Br", "16b", 0.0549, 0.2298, 0.6935], ["O", "16b", 0.023, 0.3672, 0.235], ["O", "16b", 0.0386, 0.1916, 0.1206], ["O", "16b", 0.1241, 0.4476, 0.7738]], "relaxed_in": "r²SCAN", "starting_structure": "a calculated one from the Materials Project"}, "values": {"band_gap_eV": 6.15, "gap_type": "indirect", "valence_top_at": "Γ", "conduction_bottom_at": "near k = (0.8, 0, 0)", "least_direct_gap_eV": 6.28, "least_direct_gap_at": "near k = (0.67, 0, 0)", "band_gap_with_spin_orbit_eV": 6.12}, "ground_state": {"method": "r²SCAN", "program": "dft", "energy_above_hull_meV_per_atom": 131, "band_gap_eV": 5.0, "magnetic_order": "none"}, "notes_on_the_results": {"notes": ["The gap with spin–orbit coupling is HSE06's, less the 0.03 eV that the coupling takes from the gap in r²SCAN on this structure.", "The remaining notes are on the crystal's structure and ground state.", "Another structure of this formula, a measured one (COD 7222997) in space group C2/c, lies 12 meV per atom below the crystal."], "on_the_method": {"known_error": "In our tests on 19 crystals other than halides to which it gave over 6 eV, HSE06 missed the measured gap, mostly an edge of absorption, by 0.65 eV on average, and was usually too narrow."}}, "run_times": {"this_property": ["HSE06 single point with band energies (18 atoms, 3×3×3 k-mesh, bands at 6 k-points): 20 s on 16 vCPUs (AMD EPYC).", "r²SCAN+SOC single point with band energies (18 atoms, 32 k-points, with a search for the band edges over many further k-points): 59 s on 16 vCPUs (AMD EPYC).", "Together these used 21 vCPU-minutes.", "Of these, the runs added for a study of the band edges with spin–orbit coupling (methods run: r²SCAN+SOC) used 16 vCPU-minutes.", "A calculation may also rest on runs that weren't added for it."]}}